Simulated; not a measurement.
{"formula": "Sc4MgHf2", "space_group": "R-3m", "property": "Bader charges", "method": {"name": "r²SCAN, with Bader's analysis of the density", "program": "our DFT code", "known_error": "In our tests on over 100 crystals, our DFT code's and VASP's mean charges of an element differed by 0.01 e in the median, and by about 0.3 e at most, in perchlorates, where our DFT code's match a calculation with all the electrons."}, "notes": ["A Bader charge is not an oxidation state: in a salt it's usually smaller, and in an alloy it also counts how the atoms share the space.", "Our own script averages the atoms' charges, and gives any maximum of the density on a bond between two like atoms of a non-metal or metalloid to those atoms.", "Electrons between the atoms, as in an electride, count as an atom's unless the density has a maximum there.", "The values leave out spin–orbit coupling.", "The remaining notes are on the crystal's structure and ground state.", "r²SCAN can give a metal moments that are too large, or that the real one lacks, and can choose the wrong order."], "caution": "Some of these results are doubtful; see the notes after them.", "values": {"mean_charges_e": {"Sc": null, "Mg": 0.04, "Hf": -0.45}, "mean_basin_volumes_Å3": {"Sc": 20.6, "Mg": 22.2, "Hf": 27.0}, "electrons_outside_the_atoms_per_formula_unit": null}, "structure": {"cell": {"a": 3.242, "c": 54.966}, "sites": [["Sc", "6c", 0, 0, 0.0971], ["Sc", "6c", 0, 0, 0.382], ["Mg", "3a", 0, 0, 0], ["Hf", "6c", 0, 0, 0.1888]], "relaxed_in": "r²SCAN", "starting_structure": "a calculated one from the Alexandria database"}, "ground_state": {"method": "r²SCAN", "program": "our DFT code", "energy_above_hull_meV_per_atom": 43, "magnetic_order": "antiferromagnetic", "kind_of_order_is_decided_in_this_method": false}, "notes_on_the_results": {"notes": ["The density has maxima away from the nuclei, whose 1.01 electrons per formula unit belong to no atom.", "Some are so faint that a small change of the density could remove them. Sc has +0.47 e with them and about +0.26 without, so its charge is not settled.", "The basins leave out 5% of the cell, where the density is under 0.001 electrons per bohr³ or belongs to no atom.", "The remaining notes are on the crystal's structure and ground state.", "The magnetic order is undecided, since the lowest states are too close to rank with confidence."]}, "run_times": {"this_property": ["Our DFT code, r²SCAN single point with Bader charges (14 atoms, 289 k-points, spin-polarised): 2.9 min on 16 vCPUs (AMD EPYC)."]}}